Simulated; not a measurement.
{"formula": "Tl3Ce2BiSe6", "space_group": "C2/m", "property": "relaxed structure and formation energy", "method": {"name": "r²SCAN+rVV10", "program": "dft", "known_error": "On compounds with a large volume per atom in our tests, it missed measured formation enthalpies by 0.06 eV per atom and volumes by 1.7% on average. Its competing phases and elements may have used any of our builds. Put on one zero, their energies agreed within 0.13 meV per atom in nine of ten, but about one magnetic run in fifty ended in another state."}, "notes": ["A learned potential took the relaxation's first steps, and DFT finished it. No distortion of lower symmetry was looked for, except any that an order of spins or orbitals brings, so the crystal may be unstable against one.", "The values with spin–orbit coupling rest on a further run, with no atom moved and the spins started along c. All the others leave it out. In our tests on four compounds of Pb, formation energies lay 0.12 eV per atom below measured enthalpies on average without the coupling, and 0.03 below with it.", "The hull is built from a list of measured and predicted phases of these elements, in the same method. Most of those were relaxed by a learned potential and then loosely by DFT, which in a few left the potential's cell as it was.", "Without spin–orbit coupling, which lowers free atoms of Tl, Pb, Bi and Po, the cohesive energy is too high.", "A label such as Tl1 counts that element's sites, in the structure's order.", "The formation energy is relative to hcp Tl, fcc Ce, rhombohedral Bi and trigonal Se.", "Our list of phases has no other structure of this formula, so none was compared.", "r²SCAN leaves the 4f electron of trivalent Ce at the Fermi level, which can make an insulator a metal. A partly filled 4f shell has several states in r²SCAN, and a calculation can end in one that is up to 0.1 eV per atom above the lowest.", "Its two gaps alone don't show whether spin–orbit coupling has inverted the bands.", "Beside the open 4f shell of trivalent Ce, Eu or Yb, the gap in r²SCAN+rVV10 usually opens at the 4f levels, and was 4 to 8 times too narrow in our tests on five oxides.", "With spin–orbit coupling a gap in r²SCAN+rVV10 is usually too narrow, unless the bands are inverted, so it needn't be nearer the real one than the gap without.", "r²SCAN+rVV10 can choose the wrong magnetic order, or give one to a crystal that really has none.", "The moment on Ce is the spin alone, without the orbital moment, which opposes the spin and is usually larger."], "caution": "Some of these results are doubtful; see the notes after them.", "values": {"formation_energy_eV_per_atom": -1.217, "energy_above_hull_meV_per_atom": 3, "cohesive_energy_eV_per_atom": 4.09, "band_gap_eV": 0.52, "gap_is_direct": true, "least_direct_gap_eV": 0.52, "density_g_per_cm3": 7.15, "volume_Å3_per_atom": 30.51, "magnetic_order": "antiferromagnetic", "kind_of_order_is_decided_in_this_method": false, "net_moment_μB_per_formula_unit": 0.0, "formation_energy_with_spin_orbit_eV_per_atom": -1.154, "band_gap_with_spin_orbit_eV": 0.12, "dimensions_of_bonding": 3, "is_polar": false, "nearest_neighbours_Å": {"Bi–Se": 2.96, "Ce–Se": 2.98, "Tl–Se": 3.3}, "neighbours": {"Tl1": "6 Se at 3.30 Å [TlSe₆ octahedron, angles 81 to 99°]", "Tl2": "6 Se at 3.30 Å [TlSe₆ octahedron, angles 81 to 99°]", "Ce": "6 Se (4 at 2.98 and 2 at 2.99 Å) [CeSe₆ octahedron, angles 87 to 93°]", "Bi": "6 Se (4 at 2.96 and 2 at 2.97 Å) [BiSe₆ octahedron]", "Se1": "1 Bi at 2.97 Å, 2 Ce at 2.99 Å and 3 Tl at 3.30 Å", "Se2": "1 Bi at 2.96 Å, 2 Ce at 2.98 Å and 3 Tl at 3.30 Å"}, "lowest_mixture_of_other_formulas": [{"formula": "TlCeSe2", "space_group": "R-3m", "share_of_atoms": 0.667, "formation_energy_eV_per_atom": -1.577, "structure_is_by_analogy": true}, {"formula": "TlBiSe2", "space_group": "R-3m", "share_of_atoms": 0.333, "formation_energy_eV_per_atom": -0.505, "structure_is_from": "the Materials Project"}], "energy_above_that_mixture_meV_per_atom": 3}, "structure": {"cell": {"a": 7.458, "b": 12.921, "c": 7.995, "beta": 108.11}, "sites": [["Tl", "2a", 0, 0, 0], ["Tl", "4g", 0, 0.3315, 0], ["Ce", "4h", 0, 0.1664, 0.5], ["Bi", "2d", 0, 0.5, 0.5], ["Se", "4i", 0.2407, 0, 0.7167], ["Se", "8j", 0.2369, 0.3343, 0.7138]], "relaxed_in": "r²SCAN+rVV10", "before_relaxation": {"source": "a calculated one from the Alexandria database", "space_group": "C2/m", "cell": {"a": 7.504, "b": 13.007, "c": 8.116, "beta": 108}, "sites": [["Tl", "2a", 0, 0, 0], ["Tl", "4g", 0, 0.3328, 0], ["Ce", "4h", 0, 0.1666, 0.5], ["Bi", "2d", 0, 0.5, 0.5], ["Se", "4i", 0.2359, 0, 0.7115], ["Se", "8j", 0.2373, 0.3327, 0.7101]]}}, "notes_on_the_results": {"notes": ["The lowest orders that were compared lie within 1 meV per magnetic atom of each other, so in this method the crystal would order only below about 10 K, if at all, unless other pairs of spins couple more strongly.", "Through its 6 Se, each Tl shares edges with 6 Tl, 4 Ce and 2 Bi, and corners with 4 Ce and 2 Bi. Through its 6 Se, Ce shares edges with 6 Tl, 3 Ce and 3 Bi, and corners with 6 Tl. Through its 6 Se, Bi shares edges with 6 Tl and 6 Ce, and corners with 6 Tl.", "The magnetic order is undecided, since the lowest states are too close to rank with confidence.", "The gap depends on the order: in r²SCAN+rVV10 and on the same k-points, another state, with a net moment of 2.0 μB per formula unit, has a gap that is 0.08 eV narrower.", "The band gap is direct, at the zone-boundary point k = (0, 1, 0). The valence bands are as high at the zone-boundary point k = (0, 1, 0.5), to within 0.01 eV. Here k is in the reciprocal axes of the conventional cell."]}, "run_times": {"relaxation_and_ground_state": ["The learned potential PET-MAD, first guess at the structure, which DFT may not use (12 atoms): 10 s on 4 vCPUs (AMD EPYC).", "r²SCAN+rVV10 single point (12 atoms, 3×3×3 k-mesh, spin-polarised): 12 min on 4 vCPUs (Intel Xeon).", "r²SCAN+rVV10 single point, 10 runs (spin-polarised): from 24 s (12 atoms, 60 k-points, light settings) to 90 s (24 atoms, 32 k-points, light settings) on 16 vCPUs (Intel Xeon), summing to 9.9 min.", "r²SCAN+rVV10 relaxation, 3 runs (12 atoms, spin-polarised): from 2.4 min to 6.4 min (both of those: 108 k-points, 2 steps) on 16 vCPUs (Intel Xeon), summing to 12 min.", "r²SCAN+rVV10 single point (12 atoms, 60 k-points, light settings): 14 s on 4 vCPUs (Intel Xeon).", "r²SCAN+rVV10 single point, 4 runs (24 atoms, 32 k-points, spin-polarised, light settings): 32 to 65 s each on 16 vCPUs (Intel Xeon), summing to 2.8 min.", "r²SCAN+rVV10 single point with band energies, 4 runs (12 atoms, spin-polarised): from 76 s (36 k-points, bands at 10 k-points) to 4.4 min (108 k-points, bands at 63 k-points) on 16 vCPUs (Intel Xeon), summing to 12 min.", "r²SCAN+rVV10+SOC single point with band energies, 2 runs (12 atoms, 36 k-points): 91 s (bands at 10 k-points) and 2.5 min (with a search for the band edges over many further k-points) on 16 vCPUs (Intel Xeon).", "Together these used 12 vCPU-hours."]}}